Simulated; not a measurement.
{"formula": "FeTa4Te4", "space_group": "Pbam", "property": "electric field gradients and quadrupole couplings", "method": {"name": "r²SCAN+rVV10", "program": "dft", "known_error": "In our tests on 74 crystals, none a known magnet or with a U, 83 quadrupole couplings lay typically 10% from the measured ones, but small ones can be far off, and in four salts with nearly degenerate d orbitals Fe's Mössbauer splittings were mostly 1.6 to 3 times too large."}, "notes": ["The gradients are for atoms at rest. Vzz is the tensor's principal value of largest size. A coupling is the size of eQVzz/h, for the isotope's tabulated quadrupole moment Q (Stone, IAEA, INDC(NDS)-0833, 2021). A site's number counts its element's sites in the structure's order.", "Spin–orbit coupling is left out, which can move the gradients at and beside Ta and Te. In our tests it moved some heavy elements' by next to nothing, and Bi's in Bi₂Se₃ by over half.", "At Fe, Te1, Te2, Te3 and Te4, a coarser mesh of k-points may change the gradient by up to a quarter, or by 0.04 × 10²¹ V/m² where it is small.", "The gradients are those of the magnetic state, whose order, uneven filling of the orbitals or slight distortion can give a site a gradient or an asymmetry that the structure's symmetry forbids. Where it makes a site's atoms differ, the largest is given. An NQR line leaves out the hyperfine field of that order, which would split it.", "The remaining notes are on the crystal's structure and ground state.", "r²SCAN+rVV10 can give a metal moments that are too large, or that the real one lacks, and can choose the wrong order."], "caution": "Some of these results are doubtful; see the notes after them.", "structure": {"cell": {"a": 10.6, "b": 18.457, "c": 4.81}, "sites": [["Fe", "4e", 0, 0, 0.25], ["Ta", "4g", 0.0647, 0.118, 0], ["Ta", "4g", 0.2073, 0.9637, 0], ["Ta", "4h", 0.1005, 0.8908, 0.5], ["Ta", "4h", 0.192, 0.0581, 0.5], ["Te", "4g", 0.1727, 0.8116, 0], ["Te", "4g", 0.1678, 0.6002, 0], ["Te", "4h", 0.1088, 0.2048, 0.5], ["Te", "4h", 0.1435, 0.4358, 0.5]], "relaxed_in": "r²SCAN+rVV10", "starting_structure": "a calculated one from the Materials Project"}, "values": {"sites": {"Fe": {"Vzz_1e21_V_per_m2": -1.56, "asymmetry": 0.4}, "Ta1": {"Vzz_1e21_V_per_m2": -19.2, "asymmetry": 0.8, "Vzz_axis": "along c", "isotope": "181Ta", "quadrupole_coupling_size_MHz": 1471, "highest_NQR_line_MHz": 294}, "Ta2": {"Vzz_1e21_V_per_m2": -19.0, "asymmetry": 0.83, "Vzz_axis": "along c", "isotope": "181Ta", "quadrupole_coupling_size_MHz": 1457, "highest_NQR_line_MHz": 289}, "Ta3": {"Vzz_1e21_V_per_m2": -18.9, "asymmetry": 0.88, "Vzz_axis": "along c", "isotope": "181Ta", "quadrupole_coupling_size_MHz": 1445, "highest_NQR_line_MHz": 284}, "Ta4": {"Vzz_1e21_V_per_m2": -19.6, "asymmetry": 0.71, "Vzz_axis": "along c", "isotope": "181Ta", "quadrupole_coupling_size_MHz": 1506, "highest_NQR_line_MHz": 305}, "Te1": {"Vzz_1e21_V_per_m2": -11.3, "asymmetry": 0.68}, "Te2": {"Vzz_1e21_V_per_m2": -10.4, "asymmetry": 0.95}, "Te3": {"Vzz_1e21_V_per_m2": -11.5, "asymmetry": 0.71}, "Te4": {"Vzz_1e21_V_per_m2": -10.3, "asymmetry": 0.92}}}, "ground_state": {"method": "r²SCAN+rVV10", "program": "dft", "energy_above_hull_meV_per_atom": 0, "magnetic_order": "antiferromagnetic"}, "notes_on_the_results": {"notes": ["By Löwdin's projections, Ta1's d orbitals hold 4.10 electrons, and dxy + dx²−y² − (dxz + dyz)/2 − dz² is −0.18, with z along the axis of Vzz; Ta2's d orbitals hold 4.10 electrons, and dxy + dx²−y² − (dxz + dyz)/2 − dz² is −0.18, with z along the axis of Vzz; Ta4's d orbitals hold 4.10 electrons, and dxy + dx²−y² − (dxz + dyz)/2 − dz² is −0.19, with z along the axis of Vzz. These counts move charge from anions to cations, so they compare only between sites with like neighbours, and to about 0.03 electron. A positive imbalance makes Vzz more positive, but uneven p orbitals, which aren't counted, often outweigh it.", "Where the asymmetry is near 1, Vzz's sign and axis say little.", "The remaining notes are on the crystal's structure and ground state.", "Against the structure on which the magnetic orders were first compared, the lowest one's relaxation strains the crystal by up to 1.2% and shifts atoms by up to 0.05 Å."]}, "run_times": {"this_property": ["r²SCAN+rVV10 single point with electric field gradients, 2 runs (36 atoms, spin-polarised): 13 min (72 k-points) and 17 min (165 k-points) on 16 vCPUs (AMD EPYC).", "r²SCAN+rVV10 single point (36 atoms, 96 k-points, spin-polarised): 16 min on 16 vCPUs (AMD EPYC).", "Together these used 12 vCPU-hours."]}}